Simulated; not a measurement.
{"formula": "Na2ScCrF8", "space_group": "Cmmm", "property": "magnetic ground state among collinear orders", "method": {"name": "r²SCAN+U (U = 1 eV on Cr)", "program": "dft", "known_error": "On oxides and halides with a U in our tests, it told rightly whether a magnet has a net moment or is an antiferromagnet in 158 of 184, missed measured ordered moments by 0.3 μB on average, and gave an order to 10 of 11 that really have none. Its competing phases and elements may have used any of our builds. Put on one zero, their energies agreed within 0.13 meV per atom in nine of ten, but about one magnetic run in fifty ended in another state."}, "notes": ["The moments are spins alone, and a site's is that within a sphere whose radius is about 0.4 of its atom's shortest bond.", "In our tests on five chlorides and bromides, the gap in r²SCAN with a U was up to 1.5 eV too narrow. We have tested no fluoride, whose gap may be several eV too narrow."], "caution": "Some of these results are doubtful; see the notes after them.", "structure": {"cell": {"a": 6.931, "b": 7.161, "c": 6.332}, "sites": [["Na", "4k", 0, 0, 0.2572], ["Sc", "2b", 0.5, 0, 0], ["Cr", "2c", 0.5, 0, 0.5], ["F", "4g", 0.2179, 0, 0], ["F", "4h", 0.23, 0, 0.5], ["F", "8n", 0, 0.3247, 0.2624]], "relaxed_in": "r²SCAN+U (U = 1 eV on Cr)", "starting_structure": "a calculated one from the Alexandria database"}, "values": {"magnetic_order": "ferromagnetic", "kind_of_order_is_decided_in_this_method": false, "net_moment_μB_per_formula_unit": 3.0, "magnetisation_T": 0.22, "site_moments_μB": {"Cr": 2.37}}, "ground_state": {"method": "r²SCAN+U", "program": "dft", "energy_above_hull_meV_per_atom": 41}, "notes_on_the_results": {"notes": ["The lowest orders that were compared lie within 1 meV per magnetic atom of each other, so in this method the crystal would order only below about 10 K, if at all, unless other pairs of spins couple more strongly.", "The magnetic order is undecided, since the lowest states are too close to rank with confidence. One of them has opposed spins and no net moment, and the values are for another.", "This is the lowest state found from seven collinear starts. With the full k-points, and relaxed only where that promised a gain, the best other state, in which the share of Cr–Cr pairs that are opposed is none at 4.98 Å and all at 6.33 Å, lies within 0.1 meV per Cr of it."]}}